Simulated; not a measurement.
{"formula": "Y5Sb2", "space_group": "C2/c", "property": "magnetic ground state among collinear orders", "method": {"name": "r²SCAN+rVV10", "program": "dft", "known_error": "On metals with no moment on V to Ni or in an f shell in our tests, it told rightly whether a magnet has a net moment or is an antiferromagnet in 4 of 7, gave moments to 7 of 18 that have no magnetic order, and made weak magnets' moments several times too large. Its competing phases and elements may have used any of our builds. Put on one zero, their energies agreed within 0.13 meV per atom in nine of ten, but about one magnetic run in fifty ended in another state."}, "notes": ["The moments are spins alone, and a site's is that within a sphere whose radius is about 0.4 of its atom's shortest bond.", "A label such as Y1 counts that element's sites, in the structure's order.", "The values with spin–orbit coupling rest on a further run, with no atom moved and the spins started along c. All the others leave it out.", "The polarisation is averaged over about 0.1 eV.", "r²SCAN+rVV10 can give a metal moments that are too large, or that the real one lacks, and can choose the wrong order."], "caution": "Some of these results are doubtful; see the notes after them.", "values": {"magnetic_order": "ferromagnetic", "kind_of_order_is_decided_in_this_method": true, "net_moment_μB_per_formula_unit": 2.55, "magnetisation_T": 0.14, "site_moments_μB": {"Y1": 0.19, "Y2": 0.2, "Y3": 0.26}, "spin_polarisation_at_fermi_level_percent": 21, "with_spin_orbit": {"sizes_of_spin_moments_μB": {"Y": 0.22}, "net_spin_moment_μB_per_formula_unit": 2.55}, "without_it_on_the_same_k_points": {"sizes_of_spin_moments_μB": {"Y": 0.22}, "net_spin_moment_μB_per_formula_unit": 2.55}, "list_of_orders": [{"order": "parallel spins", "energy_meV_per_magnetic_atom": 0}, {"order": "spins opposed in half of the Y3–Y3 pairs at 3.62 Å and none of the Y2–Y2 pairs at 5.22 Å (0.2 μB on only 3/5 of the Y)", "energy_meV_per_magnetic_atom": 7.7}, {"order": "spins opposed in all of the Y2–Y2 pairs at 5.22 Å (0.2 μB on only 3/5 of the Y)", "energy_meV_per_magnetic_atom": 15.2}]}, "structure": {"cell": {"a": 16.052, "b": 6.388, "c": 8.153, "beta": 96.47}, "sites": [["Y", "4e", 0, 0.1491, 0.25], ["Y", "8f", 0.0952, 0.3734, 0.9308], ["Y", "8f", 0.2261, 0.0951, 0.3148], ["Sb", "8f", 0.1024, 0.173, 0.5837]], "relaxed_in": "r²SCAN+rVV10", "starting_structure": "a calculated one from the Alexandria database"}, "ground_state": {"method": "r²SCAN+rVV10", "program": "dft", "energy_above_hull_meV_per_atom": 69}, "notes_on_the_results": {"notes": ["By their coarse meshes of k-points, the list's energies can be several meV off.", "This is the lowest state found from 18 collinear starts. The list's distances and energies, per Y, are from rougher runs with fewer k-points, on the structure relaxed from parallel spins. With the two compared states relaxed and with the full k-points, the best other state lies 6.8 meV per Y higher. The list leaves out further states, from +21 up."]}}